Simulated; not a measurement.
{"formula": "Ti2VC2", "space_group": "Cmcm", "property": "orbital make-up of the electronic states", "method": {"name": "r²SCAN, with Löwdin's projections of the states", "program": "our DFT code", "known_error": "In our tests on 61 crystals, our DFT code and VASP agreed within 0.05 eV on a centre and 1 point on a share nine times in ten, but another choice of orbitals often changes a share by 10 to 60% of itself, and typically moves a centre by 0.1 eV, or by 0.3 for an early metal's d and 0.7 for a metal's p."}, "notes": ["Our DFT code projects the states on free atoms' orbitals, made orthogonal by Löwdin's method, and our own script averages over energy, so counts and shares are approximate.", "A shell's centre is the mean energy of the middle 80% of its filled states, over all its element's atoms, and its marks are the means around their 10% and 90% points. Its count includes its share of the bonds, so a formally empty shell has one too.", "Energies are from the Fermi level, and states are counted down to −17 eV. A shell may have gaps between its marks, so its centre is a mean and needn't be a level. Weight in a distant band can pull a mark far out, and the centre too.", "Densities of states are of both spins, and are converged to about 5%, except beside narrow peaks and in dips. Those at the Fermi level are averaged over about 0.1 eV, so beside a steep edge they take in its tail.", "The rest of the states lies in shells that aren't named, such as most elements' outer s, or in no orbital, as between the atoms. Most metals' empty p shells aren't projected on, so their neighbours' counts and shares take in part of that weight."], "caution": "The crystal's structure or ground state is in some doubt; see the notes after the results.", "structure": {"cell": {"a": 3.014, "b": 9.832, "c": 7.249}, "sites": [["Ti", "8f", 0, 0.3587, 0.0676], ["V", "4c", 0, 0.0855, 0.25], ["C", "4a", 0, 0, 0], ["C", "4c", 0, 0.7268, 0.25]], "relaxed_in": "r²SCAN", "starting_structure": "a calculated one from the Alexandria database"}, "values": {"filled_shells": {"Ti 3d": {"electrons_per_atom": 2.9, "centre_eV": -2.4, "lower_mark_eV": -6.9, "upper_mark_eV": -0.4}, "V 3d": {"electrons_per_atom": 3.8, "centre_eV": -2.71, "lower_mark_eV": -6.6, "upper_mark_eV": -0.6}, "C 2p": {"electrons_per_atom": 3.4, "centre_eV": -3.82, "lower_mark_eV": -5.4, "upper_mark_eV": -2.5}}, "states_at_the_fermi_level_per_eV_per_atom": 0.51, "mean_states_per_eV_per_atom_in_ranges_from_the_fermi_level": {"−1.5 to 0 eV": 0.58, "−0.3 to 0 eV": 0.4, "0 to 0.3 eV": 0.64, "0 to 1.5 eV": 0.57}, "shares_at_the_fermi_level_percent": {"Ti 3d": 60, "V 3d": 29, "C 2p": 6, "the rest": 5}, "states_at_the_fermi_level_per_eV_per_atom_of_its_element": {"Ti 3d": 0.77, "V 3d": 0.75, "C 2p": 0.076}}, "ground_state": {"method": "r²SCAN", "program": "our DFT code", "energy_above_hull_meV_per_atom": 115, "magnetic_order": "antiferromagnetic", "kind_of_order_is_decided_in_this_method": false}, "notes_on_the_results": {"notes": ["Within 1.5 eV of the Fermi level the density of states, per eV and atom and averaged over about 0.1 eV, is highest (0.84) at +1.40 eV. Within 1.5 eV of the Fermi level it is lowest (0.33) at +0.40 eV.", "The remaining notes are on the crystal's structure and ground state.", "The magnetic order is undecided, since the lowest states are too close to rank with confidence. Only some starts reach its moments, and DFT often gives such a metal moments that the real one lacks, so this one's may not be real."]}, "run_times": {"this_property": ["Our DFT code, r²SCAN single point with density of states (20 atoms, 240 k-points, 1,386-point k-mesh for the density of states, spin-polarised): 54 s on 16 vCPUs (AMD EPYC)."]}}